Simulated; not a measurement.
{"formula": "Na2Ta2SeS3", "space_group": "P3m1", "property": "Bader charges", "method": {"name": "r²SCAN, with Bader's analysis of the density", "program": "our DFT code", "known_error": "In our tests on over 100 crystals, our DFT code's and VASP's mean charges of an element differed by 0.01 e in the median, and by about 0.3 e at most, in perchlorates, where our DFT code's match a calculation with all the electrons."}, "notes": ["Sites are numbered by element in the order of the structure's list, and are given only where an element's atoms differ by 0.05 e or more.", "A Bader charge is not an oxidation state: in a salt it's usually smaller, and in an alloy it also counts how the atoms share the space.", "Our own script averages the atoms' charges, and gives any maximum of the density on a bond between two like atoms of a non-metal or metalloid to those atoms.", "The values leave out spin–orbit coupling."], "structure": {"cell": {"a": 3.426, "c": 14.375}, "sites": [["Na", "1a", 0, 0, 0], ["Na", "1a", 0, 0, 0.4909], ["Ta", "1a", 0, 0, 0.2446], ["Ta", "1a", 0, 0, 0.735], ["Se", "1b", "1/3", "2/3", 0.8521], ["S", "1b", "1/3", "2/3", 0.6283], ["S", "1c", "2/3", "1/3", 0.1372], ["S", "1c", "2/3", "1/3", 0.3519]], "relaxed_in": "r²SCAN", "starting_structure": "a calculated one from the Open Quantum Materials Database"}, "values": {"mean_charges_e": {"Na": 0.84, "Ta": 1.58, "Se": -1.11, "S": -1.24}, "charges_of_unlike_sites_e": {"Ta1": 1.63, "Ta2": 1.53}, "mean_basin_volumes_Å3": {"Na": 8.8, "Ta": 14.1, "Se": 26.8, "S": 24.5}}, "ground_state": {"method": "r²SCAN", "program": "our DFT code", "energy_above_hull_meV_per_atom": 7, "magnetic_order": "none"}, "notes_on_the_results": {"notes": ["The remaining notes are on the crystal's structure and ground state.", "At its size, the gap in r²SCAN is typically 20 to 40% too narrow, by our tests, and can be under half the real one."]}, "run_times": {"this_property": ["Our DFT code, r²SCAN single point with Bader charges (8 atoms, 288 k-points): 21 s on 4 vCPUs (Intel Xeon)."]}}